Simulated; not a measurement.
{"formula": "C8H5NO3", "space_group": "P2_1/c", "property": "spin–orbit splittings at the band edges", "method": {"name": "r²SCAN with spin–orbit coupling", "program": "dft", "known_error": "In our tests on 11 semiconductors with no atom heavier than tellurium, r²SCAN's split-off energies were typically 5% under the measured ones (in Carrier and Wei, arXiv:cond-mat/0403409), while its gaps are usually too narrow, and its spin splittings have had only one test against measurement (Sakano et al., arXiv:1205.3005)."}, "notes": ["The bands, and so the gap, were made self-consistent with spin–orbit coupling, with no atom moved.", "The crystal has an inversion, which with time reversal keeps every level twofold, so no band's spins are split.", "Coordinates of k are in the reciprocal axes of the conventional cell.", "The remaining notes are on the crystal's structure and ground state.", "In a crystal of molecules, the gap in r²SCAN+rVV10 was typically 35 to 45% narrower than by G₀W₀ in our tests."], "values": {"r²SCAN_gap_without_the_coupling_eV": 2.04, "r²SCAN_gap_with_the_coupling_eV": 2.04, "valence_top_at": "zone-boundary point k = (0.5, 0, 0)", "conduction_bottom_at": "near k = (0, 0.37, 0)", "valence_spin_splitting_meV": 0, "valence_spin_splitting_coefficient_α_eV_Å": 0, "conduction_spin_splitting_meV": 0, "conduction_spin_splitting_coefficient_α_eV_Å": 0}, "structure": {"cell": {"a": 8.072, "b": 7.903, "c": 10.705, "beta": 97.04}, "sites": [["C", "4e", 0.0567, 0.0757, 0.1827], ["C", "4e", 0.1418, 0.1706, 0.0914], ["C", "4e", 0.1581, 0.1529, 0.58], ["C", "4e", 0.2509, 0.1361, 0.4822], ["C", "4e", 0.2964, 0.6784, 0.9507], ["C", "4e", 0.3104, 0.5101, 0.924], ["C", "4e", 0.3751, 0.7333, 0.359], ["C", "4e", 0.4316, 0.6476, 0.7829], ["H", "4e", 0.0642, 0.5636, 0.6776], ["H", "4e", 0.1099, 0.0538, 0.6351], ["H", "4e", 0.2365, 0.7318, 0.0264], ["H", "4e", 0.3865, 0.5982, 0.3508], ["H", "4e", 0.4982, 0.6542, 0.7018], ["O", "4e", 0.0158, 0.6465, 0.2391], ["O", "4e", 0.2861, 0.209, 0.9377], ["O", "4e", 0.3932, 0.0106, 0.3211], ["N", "4e", 0.2172, 0.0859, 0.008]], "relaxed_in": "r²SCAN+rVV10", "starting_structure": "a measured one from the Crystallography Open Database"}, "ground_state": {"method": "r²SCAN+rVV10", "program": "dft", "energy_above_hull_meV_per_atom": 441, "magnetic_order": "none"}, "notes_on_the_results": {"notes": ["Without the coupling, neither edge is a threefold level that lies clear of the other bands, so no split-off energy is given.", "The remaining notes are on the crystal's structure and ground state.", "Its volume ends 5% smaller than in the measured structure from which it began. The calculation leaves out thermal and zero-point expansion."]}, "run_times": {"this_property": ["r²SCAN single point, 2 runs (68 atoms): 10 s (18 k-points) and 31 s (60 k-points) on 16 vCPUs (Intel Xeon).", "r²SCAN single point with band energies, 3 runs (68 atoms, 18 k-points): from 24 s to 40 s (both of those: bands at 46 k-points) on 16 vCPUs (Intel Xeon), summing to 95 s.", "r²SCAN+SOC single point with band energies (68 atoms, 18 k-points, with a search for the band edges over many further k-points): 47 s on 16 vCPUs (Intel Xeon).", "Together these used 49 vCPU-minutes."]}}